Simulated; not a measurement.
{"formula": "Ag4InGa", "space_group": "C2/m", "property": "plasma frequency and Fermi velocity", "method": {"name": "r²SCAN", "program": "The DFT code and BoltzTraP2 26.3.1", "known_error": "In our tests on 28 metals, its plasma frequencies missed the measured ones by 13% in the median and were mostly too high, most of all in the magnets Fe and FeSn, at 1.7 and 2.6 times the measured."}, "notes": ["BoltzTraP2 interpolated the bands from 4172 irreducible k-points. The sums over the Fermi surface are at 300 K, without spin–orbit coupling. The plasma frequency is Drude's, unscreened. All electrons are taken to have one mean free path λ, which isn't calculated. Correlations that make electrons heavier are left out."], "values": {"plasma_frequency_eV": 7.53, "rms_fermi_velocity_1e5_m_per_s": 11.7, "resistivity_times_mean_free_path_1e-16_ohm_m2": 10.5, "lowest_plasma_frequency_eV": 7.02, "highest_plasma_frequency_eV": 8.15, "resistivity_times_mean_free_path_along_best_axis_1e-16_ohm_m2": 9.06, "resistivity_times_mean_free_path_along_worst_axis_1e-16_ohm_m2": 12.1}, "structure": {"cell": {"a": 5.38, "b": 7.915, "c": 5.947, "beta": 118}, "sites": [["Ag", "8j", 0.0198, 0.3153, 0.2591], ["In", "2a", 0, 0, 0], ["Ga", "2c", 0, 0, 0.5]], "relaxed_in": "r²SCAN", "starting_structure": "a calculated one from the Alexandria database"}, "ground_state": {"method": "r²SCAN", "program": "dft", "energy_above_hull_meV_per_atom": 72, "magnetic_order": "none"}, "notes_on_the_results": {"notes": ["The plasma frequency is 8.15 eV at 12° from the normal to the ab plane, 7.37 along b and 7.02 at 12° from a, with a root mean square of 7.53. On their own k-mesh, these sums have 0.30 states per eV and atom at the Fermi level.", "The resistivity times λ is 9.06 × 10⁻¹⁶ Ω m² at 14° from c, 10.7 along b and 12.1 at 14° from the normal to the bc plane, with a harmonic mean of 10.5."]}, "run_times": {"this_property": ["r²SCAN single point with band energies, 10 runs (6 atoms, 448 k-points): from 10 s to 25 s (both of those: bands at 1,391 k-points) on 16 vCPUs, summing to 2.8 min.", "BoltzTraP2, band interpolation and Boltzmann transport, 3 runs (6 atoms, 5 bands): from 13 s (198 irreducible k-points) to 21 s (1,530 irreducible k-points) on 4 vCPUs (AMD EPYC), summing to 53 s.", "BoltzTraP2, band interpolation and Boltzmann transport (6 atoms, 5 bands, 4,172 irreducible k-points): 38 s on 32 vCPUs (AMD EPYC).", "Together these used 69 vCPU-minutes."]}}